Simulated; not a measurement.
{"formula": "TiMoSn", "space_group": "I4/mmm", "property": "electric field gradients and quadrupole couplings", "method": {"name": "r²SCAN", "program": "dft", "known_error": "In our tests on 74 crystals, none a known magnet or with a U, 83 quadrupole couplings lay typically 10% from the measured ones, but small ones can be far off, and in four salts with nearly degenerate d orbitals Fe's Mössbauer splittings were mostly 1.6 to 3 times too large."}, "notes": ["The gradients are for atoms at rest. Vzz is the tensor's principal value of largest size. A coupling is the size of eQVzz/h, for the isotope's tabulated quadrupole moment Q (Stone, IAEA, INDC(NDS)-0833, 2021).", "Spin–orbit coupling is left out, which can move the gradients at and beside Sn. In our tests it moved some heavy elements' by next to nothing, and Bi's in Bi₂Se₃ by over half.", "The gradients are those of the magnetic state, whose order, uneven filling of the orbitals or slight distortion can give a site a gradient or an asymmetry that the structure's symmetry forbids. Where it makes a site's atoms differ, the largest is given. An NQR line leaves out the hyperfine field of that order, which would split it."], "caution": "Some of these results are doubtful; see the notes after them.", "structure": {"cell": {"a": 3.241, "c": 21.764}, "sites": [["Ti", "4e", 0, 0, 0.1459], ["Mo", "4e", 0, 0, 0.2842], ["Sn", "4e", 0, 0, 0.4335]], "relaxed_in": "r²SCAN", "starting_structure": "a calculated one from the Alexandria database"}, "values": {"sites": {"Ti": {"Vzz_1e21_V_per_m2": 0.89, "asymmetry": 0.0, "Vzz_axis": "along c (towards a neighbouring Mo)", "isotope": "49Ti", "quadrupole_coupling_size_MHz": 5.32, "highest_NQR_line_MHz": 1.14}, "Mo": {"Vzz_1e21_V_per_m2": 5.1, "asymmetry": 0.0, "isotope": "95Mo", "quadrupole_coupling_size_MHz": 2.71, "highest_NQR_line_MHz": 0.814}, "Sn": {"Vzz_1e21_V_per_m2": -2.26, "asymmetry": 0.0}}}, "ground_state": {"method": "r²SCAN", "program": "dft", "energy_above_hull_meV_per_atom": 97, "magnetic_order": "antiferromagnetic", "kind_of_order_is_decided_in_this_method": false}, "notes_on_the_results": {"notes": ["At Mo and Sn, a coarser mesh of k-points may change the gradient by up to a quarter, or by 0.04 × 10²¹ V/m² where it is small.", "The remaining notes are on the crystal's structure and ground state.", "The magnetic order is undecided, since the lowest states are too close to rank with confidence. DFT often gives a metal weak moments that the real one lacks, so this one's may not be real."]}, "run_times": {"this_property": ["r²SCAN single point with electric field gradients, 2 runs (12 atoms, spin-polarised): 23 s (484 k-points) and 44 s (784 k-points) on 16 vCPUs (AMD EPYC)."]}}